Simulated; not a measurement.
{"material": "amorphous Al₈₈Si₁₂ oxynitride with 16% N", "nominal_atomic_percent": {"Al": 36.0, "N": 9.45, "O": 49.64, "Si": 4.91}, "how_its_cells_were_made": "The learned potential PET-MAD-S 1.6 cooled 6 melts of about 100 atoms (starting temperature 3500 to 4000 K) at 78 to 88 K/ps, with its pressure corrected to DFT's, to 45% of their starting temperature, and then to 300 K in a few ps. VASP, in r²SCAN+rVV10 without spin, then relaxed each glass's atoms and volume at 0 K. Springs kept the hot anions from pairing. So fast a quench leaves more disorder than a real glass has, and the composition may really crystallise or unmix.", "cell": "Number 6 of 6. One cell's values scatter about the glass's.", "atoms_in_the_cell": {"Al": 36, "N": 10, "O": 49, "Si": 5}, "structure": {"method": "A learned potential's quench, last relaxed in r²SCAN+rVV10 by our DFT code.", "cubic_cell_side_angstrom": 10.603, "positions_angstrom": {"Al": [[0.77, 6.03, 1.1], [9.32, 0.29, 7.4], [4.55, 6.32, 4.03], [6.07, 0.5, 0.81], [9.74, 2.26, 9.8], [2.73, 8.79, 5.11], [1.68, 8.6, 2.53], [9.21, 1.99, 4.54], [5.84, 5.79, 1.69], [0.1, 6.82, 4.22], [0.94, 3.18, 2.79], [1.46, 6.41, 6.87], [7.65, 6.97, 4.46], [6.92, 1.59, 8.75], [1.05, 3.72, 7.78], [4.92, 2.48, 7.11], [3.13, 4.16, 2.14], [3.15, 0.98, 1.76], [7.85, 9.25, 9.58], [7.06, 8.51, 1.88], [9.58, 7.94, 1.61], [8.53, 3.49, 7.32], [1.78, 2.78, 0.31], [2.64, 8.48, 0.17], [4.12, 5.34, 7.14], [7.44, 0.72, 2.91], [4.56, 8.91, 2.44], [2.63, 3.91, 5.48], [1.13, 0.91, 6.16], [10.5, 0.48, 1.67], [5.35, 7.3, 10.06], [9.9, 4.55, 5.34], [10.48, 8.0, 9.18], [1.07, 0.11, 9.36], [6.17, 4.55, 9.04], [3.8, 0.71, 9.37]], "N": [[3.94, 8.06, 3.96], [3.76, 7.9, 9.46], [1.3, 1.61, 1.88], [1.4, 4.36, 1.36], [6.26, 10.06, 2.33], [8.73, 1.88, 8.32], [2.38, 4.91, 7.35], [5.58, 7.65, 1.28], [2.52, 0.03, 5.33], [2.98, 9.62, 1.68]], "O": [[6.58, 2.99, 9.98], [7.0, 0.17, 9.92], [0.26, 7.11, 7.81], [9.19, 0.98, 2.82], [10.46, 6.62, 2.52], [7.63, 10.42, 6.87], [8.97, 3.05, 0.53], [4.28, 5.38, 2.47], [6.72, 8.04, 8.9], [5.08, 1.35, 8.43], [4.04, 1.17, 3.29], [0.09, 9.32, 1.96], [6.87, 1.87, 1.64], [8.53, 3.37, 5.54], [4.45, 0.57, 0.36], [7.59, 4.65, 8.13], [7.05, 4.52, 1.63], [10.31, 3.34, 3.98], [2.41, 3.66, 3.73], [5.38, 6.39, 7.66], [5.63, 5.59, 10.34], [6.61, 2.17, 6.81], [10.21, 7.01, 0.08], [3.02, 10.16, 8.3], [8.27, 8.7, 0.6], [2.03, 7.26, 1.31], [0.95, 5.65, 5.25], [1.49, 2.65, 6.38], [5.0, 8.87, 7.16], [10.15, 4.31, 7.12], [10.31, 0.69, 10.46], [0.51, 0.34, 7.74], [6.28, 6.26, 3.64], [2.26, 1.35, 9.84], [1.18, 8.23, 4.25], [5.26, 0.34, 5.5], [4.86, 3.96, 7.97], [8.27, 7.95, 3.02], [7.11, 7.66, 6.01], [3.92, 2.47, 5.68], [2.65, 7.9, 6.75], [9.16, 6.14, 4.83], [1.19, 9.03, 9.86], [9.29, 9.31, 8.64], [4.01, 5.25, 5.36], [3.47, 2.81, 1.08], [9.99, 0.85, 5.67], [7.5, 1.21, 4.56], [0.65, 3.18, 9.44]], "Si": [[3.58, 8.67, 7.97], [6.74, 0.77, 5.93], [7.41, 3.22, 0.82], [3.85, 0.96, 4.86], [6.18, 7.76, 7.29]]}}, "density": {"method": "The volume that VASP's r²SCAN+rVV10 gave after the learned potential's quench.", "known_error": "It was 4% from the measured density (root mean square) in 45 oxide glasses and dense films.", "g_per_cm3": 2.84}, "thermal_conductivity": {"method": "Calculated by the harmonic theory of Allen and Feldman, in r²SCAN+rVV10 without spin, by our plane-wave PAW DFT code. That relaxed the cell's atoms again at its volume, to 0.003 eV/Å, and found its force constants by perturbation theory, at 500 eV and Γ. They were interpolated to 4×4×4 wavevectors, with the long-ranged forces of the Born charges. A mode's diffusivity sums its couplings to the others by the heat flux, and we gave that sum's delta function a Gaussian's standard deviation of 1.6 meV, which is four spacings of the lower half of the modes. The modes have Bose–Einstein statistics, and the structure is frozen at every temperature. Anharmonicity, the long free paths of sound waves, any electrons' heat and a film's interfaces are left out.", "known_error": "It usually reads low, and it failed its check on films. For about 55 bulk oxide glasses at room temperature, it gave a median 0.8 of the measured value, and 0.65 to 1.1 for eight in ten. About a quarter of those were measured as diffusivities, which we multiplied by our own heat capacities. For 19 oxide and nitride films the median was 0.8 too, but that range was 0.5 to 1.6, and it predicted the changes between one laboratory's films no better than assuming none. In–Zn and In–Ga–Zn oxides read 0.45 to 0.75, and no oxide of Hf or Zr could be checked. Other temperatures are nearly unchecked, and the cold values can be much lower still, as Si₃N₄'s was at 100 K.", "cautions": ["Some of these results are doubtful; see the notes after them."], "at_300_k_w_per_m_k": 1.27, "along_x_y_and_z_at_300_k_w_per_m_k": [1.31, 1.18, 1.33], "by_temperature_w_per_m_k": {"100 K": 0.499, "150 K": 0.78, "200 K": 0.994, "250 K": 1.15, "300 K": 1.27, "400 K": 1.42, "500 K": 1.51, "600 K": 1.56}, "notes_on_the_results": {"cautions": ["In this cell, halving or doubling the Gaussian changes the value at 100 K by 12%."]}}, "dielectric_response": {"method": "Perturbation theory in r²SCAN+rVV10 by our DFT code, on a shifted 2×2×2 mesh, with the ions' part from the harmonic modes at Γ. One soft mode can dominate that part in a cell.", "known_error": "These weren't themselves checked against measurements. In 356 oxide cells both constants were a median 2% above those of a method in VASP, whose static constant erred by about 25% against measured oxides. That one was 1.6 to 1.8 times too high for five of nine films with much La or Zr, and only 0.4 to 0.6 of the four highest measured constants, those of Nb₂O₅, SrTa₂O₆, LaLuO₃ and a bismuth borate.", "electronic_dielectric_constant": 2.84, "static_dielectric_constant": 6.86, "mean_born_charges_e": {"Al": 2.63, "N": -2.11, "O": -1.83, "Si": 3.17}}, "run_times": ["r²SCAN+rVV10 relaxation, perturbation theory with a field and Allen–Feldman sums in our DFT code (100 atoms): 368 s on 16 vCPUs (AMD EPYC)."]}